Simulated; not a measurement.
{"formula": "CaCu4S3", "space_group": "Cmcm", "property": "relaxed structure and formation energy", "method": {"name": "r²SCAN", "program": "dft", "known_error": "On compounds other than oxides and halides in our tests, it missed measured formation enthalpies by 0.06 eV per atom and volumes by 1.6% on average. Its competing phases and elements may have used any of our builds. Put on one zero, their energies agreed within 0.13 meV per atom in nine of ten, but about one magnetic run in fifty ended in another state."}, "notes": ["A learned potential took the relaxation's first steps, and DFT finished it. No distortion of lower symmetry was looked for, except any that an order of spins or orbitals brings, so the crystal may be unstable against one.", "The hull is built from a list of measured and predicted phases of these elements, in the same method. Most of those were relaxed by a learned potential and then loosely by DFT, which in a few left the potential's cell as it was.", "In our tests the cohesive energies of 22 transition metals missed by 0.4 eV per atom on average, and a compound carries its elements' errors in proportion.", "A label such as Cu1 counts that element's sites, in the structure's order.", "The formation energy is relative to fcc Ca, fcc Cu and orthorhombic S₈.", "Our list of phases has no other structure of this formula, so none was compared.", "r²SCAN puts Cu's and Ag's filled d levels too high, so such a compound's gap is typically 0.6 to 1.1 eV too narrow, and can close."], "caution": "Some of these results are doubtful; see the notes after them.", "values": {"formation_energy_eV_per_atom": -0.7, "energy_above_hull_meV_per_atom": 82, "cohesive_energy_eV_per_atom": 4.02, "band_gap_eV": 0.29, "gap_is_direct": false, "least_direct_gap_eV": 0.49, "density_g_per_cm3": 4.96, "volume_Å3_per_atom": 16.35, "magnetic_order": "none", "dimensions_of_bonding": 3, "is_polar": false, "nearest_neighbours_Å": {"Cu–S": 2.24, "Ca–S": 2.91}, "neighbours": {"Ca": "8 S (4 at 2.91, 2 at 3.01 and 2 at 3.49 Å) and 2 Cu at 3.36 Å", "Cu1": "3 S (2 at 2.24 and 1 at 2.37 Å) and 5 Cu (2 at 2.56, 1 at 2.71 and 2 at 2.77 Å)", "Cu2": "3 S (1 at 2.25 and 2 at 2.50 Å) and 6 Cu (1 at 2.47, 3 at 2.56 and 2 at 2.77 Å) [1 more S at 2.87 Å]", "S1": "6 Cu (2 at 2.37 and 4 at 2.50 Å) and 2 Ca at 3.01 Å", "S2": "3 Cu (2 at 2.24 and 1 at 2.25 Å) and 3 Ca (2 at 2.91 and 1 at 3.49 Å)"}, "shortest_distances_of_other_pairs_Å": {"Ca–Ca": 3.81}, "lowest_mixture_of_other_formulas": [{"formula": "Cu3S2", "space_group": "P-42_1m", "share_of_atoms": 0.625, "formation_energy_eV_per_atom": -0.267, "structure_is_by_analogy": true}, {"formula": "CaS", "space_group": "Fm-3m", "share_of_atoms": 0.25, "formation_energy_eV_per_atom": -2.461, "structure_is_from": "the Materials Project"}, {"formula": "Cu", "share_of_atoms": 0.125}], "energy_above_that_mixture_meV_per_atom": 82}, "structure": {"cell": {"a": 3.815, "b": 13.619, "c": 10.069}, "sites": [["Ca", "4c", 0, 0.2479, 0.25], ["Cu", "8f", 0, 0.099, 0.5158], ["Cu", "8f", 0, 0.4955, 0.1271], ["S", "4c", 0, 0.9187, 0.25], ["S", "8f", 0, 0.3442, 0.5715]], "relaxed_in": "r²SCAN", "before_relaxation": {"source": "a guess, made by putting other elements into another crystal's structure, and relaxing or resizing it with learned potentials", "space_group": "Cmcm", "cell": {"a": 3.825, "b": 13.477, "c": 10.256}, "sites": [["Ca", "4c", 0, 0.2421, 0.25], ["Cu", "8f", 0, 0.1068, 0.5217], ["Cu", "8f", 0, 0.4888, 0.1285], ["S", "4c", 0, 0.9099, 0.25], ["S", "8f", 0, 0.3499, 0.5753]]}}, "notes_on_the_results": {"notes": ["With a gap as narrow as this crystal's, r²SCAN can put the wrong valley lowest, as it does in Ge.", "Through its 8 S, Ca shares faces with 2 Ca, edges with 4 Ca and 8 Cu, and corners with 14 Cu. Through its 3 S, Cu1 shares edges with 3 Ca, and corners with 2 Ca and 9 Cu (Cu–S–Cu 63 to 168°). Through its 3 S, Cu2 shares edges with 1 Ca and 1 Cu, and corners with 5 Ca and 10 Cu (Cu–S–Cu 63 to 131°).", "No moments survive from a start with parallel spins.", "The band gap is indirect, from Γ to the zone-boundary point k = (0, 1, 0). The least direct gap lies at the zone-boundary point k = (0, 1, 0). Here k is in the reciprocal axes of the conventional cell."]}, "run_times": {"relaxation_and_ground_state": ["The learned potential PET-MAD, first guess at the structure, which DFT may not use (16 atoms): 12 s on 4 vCPUs (AMD EPYC).", "r²SCAN single point, 5 runs (16 atoms): from 14 s (81 k-points, light settings) to 37 s (192 k-points) on 4 vCPUs, summing to 2.2 min.", "r²SCAN relaxation (16 atoms, 80 k-points, 7 steps): 14 s on 16 vCPUs (AMD EPYC).", "r²SCAN single point with band energies (16 atoms, 96 k-points, bands at 99 k-points): 16 s on 16 vCPUs (AMD EPYC).", "r²SCAN single point with band energies (16 atoms, 96 k-points, bands at 8 k-points): 29 s on 4 vCPUs (Intel Xeon).", "Together these used 20 vCPU-minutes."]}}